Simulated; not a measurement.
{"reaction": "HfCp2Me2 + NH3 → HfCp2Me(NH2) + CH4", "what": "Exchange of Me in bis(cyclopentadienyl)dimethylhafnium with NH3, in the gas", "ligands": {"Cp": "cyclopentadienyl", "Me": "methyl", "NH2": "amido"}, "about": "Each species is calculated as one uncharged molecule in vacuum, in its lowest form found, whatever its form in a real solid, liquid or vapour. Molecules are chosen to fill series, and some have never been made.", "series": ["Exchange of Me in MCp2Me2 with NH3, in the gas", "Exchange of Me in HfCp2Me2 with a co-reactant, in the gas"], "method": {"program": "The DFT code, in Gaussian basis sets, with all electrons and scalar relativity (X2C).", "structures": "Shapes, conformers and spins were searched with the learned potential OrbMol-v2. The lowest few of each spin were then relaxed in PBE0-D3(BJ), which also gave the harmonic vibrations. That used x2c-TZVPPall on C and H, and the energies' basis on other atoms.", "energies": "Single points on those structures, each with a search for lower electronic states, in x2c-TZVPPall (quadruple zeta from K on) with added diffuse functions, and with no counterpoise correction. Open shells are unrestricted, and so is a singlet where that lowers it. Each species has the spin that is lowest in ωB97M-V, which is the main method. ωB97M(2) is a double hybrid.", "CCSD(T)": "On restricted Hartree–Fock orbitals, in x2c-TZVPPall, plus MP2's change on going to x2c-QZVPPall with added diffuse functions. Hf to Hg instead have cc-pwCVTZ-PP and cc-pwCVQZ-PP, with core potentials. The valence is correlated, with any shells just under it, and the rest is frozen. It isn't extrapolated to a complete basis.", "thermal_terms": "An ideal gas at 1 bar, of rigid rotors with PBE0-D3(BJ)'s unscaled harmonic vibrations. The entropy of modes under about 100 cm⁻¹ is damped by Grimme's formula. Only one conformer counts, so entropies and free energies of floppy molecules are rough. All the methods share these terms, and the spin–orbit shift.", "charges_and_bond_orders": "Intrinsic charges and spin populations come from the DFT code's own form of intrinsic atomic orbitals, and bond orders are Wiberg–Mayer indices in similar orbitals.", "spin_orbit_coupling": "Its shift is that of self-consistent two-component PBE0, in a triple-zeta basis with spin–orbit core potentials on heavy atoms. A light degenerate radical has its first-order lowering instead, and a free F, Cl or Br atom has its hydride's shift plus that lowering (an atom's from the DFT code's built-in PBE atom)."}, "check_against_measurements": "This reaction counts as unchecked, as the check had too few cases like it. On 30 measured exchange enthalpies (nearly all the mean, per ligand, of replacing all of a centre's halides, methyls or hydrides with HF or water), ωB97M-V is off by a mean of 5 kJ/mol (11%), and passes the marks that were set beforehand.", "check_of_the_search": "Of 139 random reactions that were searched again, with 2.5 times the effort and other random starts, 0 of 263 species and 2 of 32 saddles came out over 4 kJ/mol lower. The largest fall in a barrier was 41 kJ/mol (13%). The reaction enthalpies moved by a mean of 0.1 kJ/mol (0.04%). That leaves out 1 whose repeat hadn't ended.", "products_less_reactants": {"enthalpy_at_298_K_kJ_per_mol": {"ωB97M-V": -105.0, "PBE0-D3(BJ)": -104.0, "r²SCAN-D4": -111.2, "ωB97M(2)": -108.9, "CCSD(T)": -111.5}, "agreement": "The 5 values agree on its sign. They span 7 kJ/mol, or 7% of ωB97M-V's.", "its_parts_kJ_per_mol": {"ωB97M-V electronic energy": -107.0, "spin–orbit shift": 0.2, "PBE0-D3(BJ) zero-point energy": 3.4, "heating to 298 K": -1.6}, "PBE0-D3(BJ)_entropy_at_298_K_J_per_mol_K": -13, "ωB97M-V_Gibbs_energy_at_1_bar_kJ_per_mol": {"298 K": -101, "500 K": -99, "700 K": -96}, "D3(BJ)_dispersion's_part_of_PBE0's_value_kJ_per_mol": 2.0}, "barrier": {"path": "One step, in the reactant's spin, in which one molecule of the co-reactant binds to the centre, and passes a hydrogen to the leaving ligand's donor atom. No other mechanism was searched, and one may be faster. Any complex of the two reactants isn't calculated here. Where a Lewis acid meets a base such as NH3 or H2O, the barrier from their complex can be higher by 100 kJ/mol or more.", "search": "It's the lowest found in 32 tries with the learned potential OrbMol-v2, refined in PBE0-D3(BJ). Only the potential's own saddle, which lies close by, was followed downhill to both sides.", "check_against_measurements": "This kind of step is unchecked, as the check had no such case. A check on 9 measured activation energies (of β-hydride elimination from alkyls of B, Al and Ga, and of the decay of SiH4, Si2H6 and GeH4) missed its marks, as only 5 gave a saddle in PBE0. With ωB97M-V added for such saddles, 9 of the same cases give one, and ωB97M-V is off by a mean of 10 kJ/mol (6.3%), and most on Si2H6, whose saddle lies under its products. Its changes between like molecules are 83% off, and too few are clear for a verdict.", "from_the_separate_reactants_to_the_saddle_without_tunnelling": {"enthalpy_at_298_K_kJ_per_mol": {"ωB97M-V": 81.1, "PBE0-D3(BJ)": 70.8, "r²SCAN-D4": 68.7, "ωB97M(2)": 79.5, "CCSD(T)": 76.9}, "agreement": "The 5 values agree on its sign. They span 12 kJ/mol, or 15% of ωB97M-V's.", "its_parts_kJ_per_mol": {"ωB97M-V electronic energy": 86.8, "spin–orbit shift": 0.5, "PBE0-D3(BJ) zero-point energy": -0.7, "heating to 298 K": -5.5}, "PBE0-D3(BJ)_entropy_at_298_K_J_per_mol_K": -159, "ωB97M-V_Gibbs_energy_at_1_bar_kJ_per_mol": {"298 K": 129, "500 K": 161, "700 K": 193}, "D3(BJ)_dispersion's_part_of_PBE0's_value_kJ_per_mol": -16.2}, "saddle_in_PBE0-D3(BJ)": {"imaginary_wavenumber_cm⁻¹": 1399, "breaking": [{"bond": "N–H", "length_Å": 1.283, "order": 0.42}, {"bond": "Hf–C", "length_Å": 2.736, "order": 0.28}], "forming": [{"bond": "C–H", "length_Å": 1.404, "order": 0.41}, {"bond": "Hf–N", "length_Å": 2.255, "order": 0.53}], "moving_hydrogen's_intrinsic_charge_e": 0.26, "centre's_intrinsic_charge_e": 1.3, "atoms_Å": "Hf 0.000 0.000 0.000; C -0.500 2.430 -0.393; C 0.888 2.352 -0.193; C 1.113 1.961 1.147; C -0.134 1.798 1.768; C -1.140 2.063 0.812; H -0.993 2.717 -1.308; H 1.650 2.548 -0.929; H 2.078 1.800 1.602; H -0.300 1.490 2.787; H -2.203 2.029 0.986; C -0.240 -1.097 -2.255; C -1.166 -0.042 -2.208; C -2.144 -0.360 -1.232; C -1.819 -1.618 -0.695; C -0.630 -2.065 -1.306; H 0.625 -1.150 -2.893; H -1.142 0.844 -2.822; H -2.998 0.242 -0.965; H -2.368 -2.135 0.073; H -0.117 -2.991 -1.096; C -1.435 -0.894 2.151; H -1.265 -0.522 3.167; H -2.232 -0.288 1.717; H -1.817 -1.916 2.236; C 2.069 -0.132 -0.982; H 2.191 0.418 -1.922; H 2.827 0.246 -0.289; H 2.318 -1.179 -1.186; N 1.092 -1.387 1.404; H -0.105 -1.212 1.831; H 1.372 -2.291 1.054; H 1.858 -0.999 1.936"}}, "rates": {"method": "Transition-state theory for this one path, with no tunnelling or recrossing, for a free precursor molecule in 100 Pa of the co-reactant. It's capped where the step or its reverse would outrun the collisions of hard spheres 5 Å across. Where the two bind by over about 90 kJ/mol, most of the precursor can be held as their complex, and reacts more slowly than this. It's the forward rate alone, in the high-pressure limit, so a small molecule at a reactor's pressure can be far slower, and a surface far faster. The rates aren't checked against measurements, and an error of 10 kJ/mol changes one 8-fold at 300 °C. The methods share their entropies, whose error can be tenfold too, and isn't in the spread.", "200 °C": {"log10_of_the_rate_per_s": {"ωB97M-V": -7.3, "PBE0-D3(BJ)": -6.2, "r²SCAN-D4": -5.9, "ωB97M(2)": -7.1, "CCSD(T)": -6.8}, "spread_across_methods_in_powers_of_ten": 1.4, "in_ωB97M-V": {"set_by": "the saddle", "ΔH_kJ_per_mol": 82, "log10_of_the_prefactor_of_exp(−ΔH/RT)_per_s": 1.7}}, "300 °C": {"log10_of_the_rate_per_s": {"ωB97M-V": -5.7, "PBE0-D3(BJ)": -4.7, "r²SCAN-D4": -4.5, "ωB97M(2)": -5.5, "CCSD(T)": -5.3}, "spread_across_methods_in_powers_of_ten": 1.1, "in_ωB97M-V": {"set_by": "the saddle", "ΔH_kJ_per_mol": 82, "log10_of_the_prefactor_of_exp(−ΔH/RT)_per_s": 1.8}}, "400 °C": {"log10_of_the_rate_per_s": {"ωB97M-V": -4.5, "PBE0-D3(BJ)": -3.7, "r²SCAN-D4": -3.5, "ωB97M(2)": -4.4, "CCSD(T)": -4.2}, "spread_across_methods_in_powers_of_ten": 1.0, "in_ωB97M-V": {"set_by": "the saddle", "ΔH_kJ_per_mol": 83, "log10_of_the_prefactor_of_exp(−ΔH/RT)_per_s": 2.0}}}, "species": [{"species": "HfCp2Me2", "name": "bis(cyclopentadienyl)dimethylhafnium", "formula": "C12H16Hf", "spin": "singlet", "starts_relaxed": {"by the learned potential": 32, "by DFT, until clearly higher": 1}, "in_PBE0-D3(BJ)": {"bonds_to_the_centre": [{"ligand": "Cp", "count": 2, "binds": "by 5 of its 5 possible donor atoms", "distances_Å": {"Hf–C": [2.488, 2.497, 2.52, 2.522, 2.531]}, "sum_of_those_bonds'_orders": 1.21, "ligand's_intrinsic_charge_e": -0.27}, {"ligand": "Me", "count": 2, "distances_Å": {"Hf–C": 2.247}, "bond_order": 0.82, "relaxed_force_constant_N_per_m": 174, "ligand's_intrinsic_charge_e": -0.39}], "angles_degrees": {"C–Hf–C": [98], "C–Hf–Cp": [105], "Cp–Hf–Cp": [133]}, "centre's_charge_e": {"intrinsic": 1.31, "Bader": 2.19}, "dipole_moment_D": 1.89, "highest_filled_level_eV": -6.86, "orbital_gap_eV": 6.06, "zero_point_energy_kJ_per_mol": 627.8, "entropy_at_298_K_J_per_mol_K": 491, "strongest_harmonic_infrared_bands_[cm⁻¹,km/mol]": [[819, 164], [828, 183], [1044, 48], [1176, 47], [3097, 55]], "atoms_Å": "Hf 0.000 0.000 0.000; C -0.394 2.349 -0.750; C 0.907 2.344 -0.211; C 0.804 2.094 1.172; C -0.558 1.952 1.493; C -1.303 2.098 0.305; H -0.653 2.520 -1.783; H 1.824 2.482 -0.762; H 1.630 1.996 1.859; H -0.960 1.740 2.471; H -2.377 2.049 0.221; C 0.063 -1.572 -1.969; C -0.755 -0.478 -2.322; C -1.916 -0.526 -1.514; C -1.803 -1.637 -0.658; C -0.580 -2.280 -0.937; H 1.025 -1.807 -2.395; H -0.541 0.251 -3.087; H -2.742 0.167 -1.551; H -2.515 -1.934 0.096; H -0.190 -3.145 -0.424; C -0.343 -0.993 1.986; H 0.316 -0.561 2.747; H -1.367 -0.899 2.365; H -0.125 -2.064 1.929; C 2.192 -0.460 -0.184; H 2.648 -0.112 -1.117; H 2.755 0.000 0.634; H 2.360 -1.541 -0.134"}}, {"species": "NH3", "name": "ammonia", "formula": "H3N", "smiles": "N", "spin": "singlet"}, {"species": "HfCp2Me(NH2)", "name": "amidobis(cyclopentadienyl)(methyl)hafnium", "formula": "C11H15HfN", "spin": "singlet", "starts_relaxed": {"by the learned potential": 32, "by DFT, until clearly higher": 2}, "in_PBE0-D3(BJ)": {"bonds_to_the_centre": [{"ligand": "Cp", "count": 2, "binds": "by 5 of its 5 possible donor atoms", "distances_Å": {"Hf–C": [2.499, 2.506, 2.52, 2.525, 2.527]}, "sum_of_those_bonds'_orders": 1.19, "ligand's_intrinsic_charge_e": -0.29}, {"ligand": "Me", "count": 1, "distances_Å": {"Hf–C": 2.267}, "bond_order": 0.81, "relaxed_force_constant_N_per_m": 167, "ligand's_intrinsic_charge_e": -0.39}, {"ligand": "NH2", "count": 1, "distances_Å": {"Hf–N": 2.041}, "bond_order": 1.07, "relaxed_force_constant_N_per_m": 302, "ligand's_intrinsic_charge_e": -0.3}], "angles_degrees": {"C–Hf–Cp": [104], "C–Hf–N": [99], "Cp–Hf–Cp": [133], "Cp–Hf–N": [106, 107]}, "centre's_charge_e": {"intrinsic": 1.27, "Bader": 2.24}, "dipole_moment_D": 1.69, "highest_filled_level_eV": -6.63, "orbital_gap_eV": 6.37, "zero_point_energy_kJ_per_mol": 604.4, "entropy_at_298_K_J_per_mol_K": 483, "strongest_harmonic_infrared_bands_[cm⁻¹,km/mol]": [[476, 126], [817, 284], [1044, 49], [1559, 64], [3093, 60]], "atoms_Å": "Hf 0.000 0.000 0.000; C -1.688 0.587 1.776; C -2.301 0.887 0.540; C -2.502 -0.321 -0.153; C -1.991 -1.369 0.638; C -1.499 -0.805 1.840; H -1.399 1.303 2.527; H -2.554 1.875 0.185; H -2.934 -0.430 -1.135; H -2.003 -2.417 0.383; H -1.054 -1.348 2.659; C 1.650 -1.513 1.132; C 2.416 -0.489 0.543; C 2.291 -0.600 -0.856; C 1.459 -1.706 -1.135; C 1.057 -2.267 0.092; H 1.540 -1.692 2.190; H 2.980 0.263 1.070; H 2.743 0.056 -1.584; H 1.157 -2.045 -2.113; H 0.422 -3.129 0.216; C 0.791 1.940 0.866; H 0.036 2.729 0.795; H 1.089 1.874 1.918; H 1.666 2.282 0.304; N -0.310 0.619 -1.920; H 0.362 0.576 -2.670; H -1.147 1.060 -2.270"}}, {"species": "CH4", "name": "methane", "formula": "CH4", "smiles": "C", "spin": "singlet"}], "run_times": ["search over shapes, conformers and spins, with the learned potential OrbMol-v2, 4 runs (4 to 29 atoms): 11 to 297 s each on 4 vCPUs (AMD EPYC).", "PBE0-D3(BJ) relaxations and vibrations, in the DFT code, 2 runs (28 to 29 atoms): 218 to 359 s each on 16 vCPUs (AMD EPYC).", "single points in four functionals, with PBE0's charges and bond orders, in the DFT code, 3 runs (28 to 33 atoms): 126 to 182 s each on 16 vCPUs (AMD EPYC).", "PBE0-D3(BJ) relaxations and vibrations, in the DFT code, 2 runs (4 to 5 atoms): 7 s each on 4 vCPUs (AMD EPYC).", "single points in four functionals, with PBE0's charges and bond orders, in the DFT code, 2 runs (4 to 5 atoms): 14 to 15 s each on 4 vCPUs (AMD EPYC).", "PBE0 single points without and with spin–orbit coupling, in the DFT code, 2 runs (29 to 33 atoms): 18 to 22 s each on 16 vCPUs (AMD EPYC).", "CCSD(T) in a triple-zeta basis, and MP2 in a quadruple-zeta one, in the DFT code (29 atoms): 75 s on one H100.", "PBE0 single points without and with spin–orbit coupling, in the DFT code, 2 runs (4 to 5 atoms): 3 s each on 4 vCPUs (AMD EPYC).", "CCSD(T) in a triple-zeta basis, and MP2 in a quadruple-zeta one, in the DFT code, 2 runs (4 to 5 atoms): 3 to 5 s each on 4 vCPUs (AMD EPYC).", "PBE0 single points without and with spin–orbit coupling, in the DFT code (28 atoms): 21 s on 8 vCPUs (AMD EPYC).", "CCSD(T) in a triple-zeta basis, and MP2 in a quadruple-zeta one, in the DFT code, 2 runs (28 to 33 atoms): 68 to 115 s each on one H200.", "search for the saddle point, with the learned potential OrbMol-v2 (33 atoms): 1,667 s on 4 vCPUs (AMD EPYC).", "PBE0-D3(BJ) saddle search and vibrations, in the DFT code (33 atoms): 271 s on 16 vCPUs (AMD EPYC)."]}